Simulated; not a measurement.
{"formula": "CoIrCl6", "space_group": "P1", "property": "magnetic ground state among collinear orders", "method": {"name": "r²SCAN+U+rVV10 (U = 2.3 eV on Co)", "program": "dft", "known_error": "On oxides and halides with a U in our tests, it told rightly whether a magnet has a net moment or is an antiferromagnet in 158 of 184, missed measured ordered moments by 0.3 μB on average, and gave an order to 10 of 11 that really have none. Its competing phases and elements may have used any of our builds. Put on one zero, their energies agreed within 0.13 meV per atom in nine of ten, but about one magnetic run in fifty ended in another state."}, "notes": ["The moments are spins alone, and a site's is that within a sphere whose radius is about 0.4 of its atom's shortest bond. That holds only a third to three quarters of a 4d or 5d ion's spin.", "The values with spin–orbit coupling rest on a further run, with no atom moved and the spins started along c. All the others leave it out.", "The polarisation is averaged over about 0.1 eV.", "The magnetic orders were compared without spin–orbit coupling, which is strong on Ir, and can change which is lowest.", "With a U, an order of the d orbitals can distort a crystal far more than it really does."], "caution": "Some of these results are doubtful; see the notes after them.", "values": {"magnetic_order": "ferrimagnetic", "kind_of_order_is_decided_in_this_method": true, "net_moment_μB_per_formula_unit": 2.0, "magnetisation_T": 0.13, "site_moments_μB": {"Co": 2.63, "Ir": -0.44}, "spin_polarisation_at_fermi_level_percent": 99, "whole_band_gap_of_the_insulating_spin_eV": 2.48, "with_spin_orbit": {"sizes_of_spin_moments_μB": {"Co": 2.63, "Ir": 0.35}, "net_spin_moment_μB_per_formula_unit": 2.26}, "without_it_on_the_same_k_points": {"sizes_of_spin_moments_μB": {"Co": 2.63, "Ir": 0.44}, "net_spin_moment_μB_per_formula_unit": 2.0}, "list_of_orders": [{"order": "parallel spins on Co with Ir opposed", "energy_meV_per_magnetic_atom": 0}, {"order": "spins opposed in all of the Co–Co pairs at 5.97 Å, none at 6.01 Å, all at 6.05 Å and none at 6.93 Å (0.3 μB on Ir)", "energy_meV_per_magnetic_atom": 16.5}, {"order": "spins opposed in none of the Co–Co pairs at 5.97 Å, all at 6.01 Å, half at 6.05 Å and none at 6.93 Å (0.3 μB on Ir)", "energy_meV_per_magnetic_atom": 17.3}, {"order": "spins opposed in all of the Co–Co pairs at 5.97 Å, all at 6.01 Å, half at 6.05 Å and none at 6.93 Å (0.2 μB on Ir)", "energy_meV_per_magnetic_atom": 18.6}]}, "structure": {"cell": {"a": 5.969, "b": 6.014, "c": 6.053, "alpha": 60.24, "beta": 70.38, "gamma": 80.52}, "sites": [["Co", "1a", 0, 0, 0], ["Ir", "1a", 0.9998, 0.6659, 0.6653], ["Cl", "1a", 0.2348, 0.6745, 0.8991], ["Cl", "1a", 0.2369, 0.3444, 0.5969], ["Cl", "1a", 0.2387, 0.9739, 0.2672], ["Cl", "1a", 0.7602, 0.3461, 0.0543], ["Cl", "1a", 0.7638, 0.6771, 0.4241], ["Cl", "1a", 0.7644, 0.9793, 0.7512]], "relaxed_in": "r²SCAN+U+rVV10 (U = 2.3 eV on Co)", "starting_structure": "a calculated one from the Open Quantum Materials Database"}, "ground_state": {"method": "r²SCAN+U+rVV10", "program": "dft", "energy_above_hull_meV_per_atom": 0}, "notes_on_the_results": {"notes": ["By their coarse meshes of k-points, the list's energies can be several meV off.", "The crystal's structure is within 0.1 Å of space group C2.", "The crystal's relaxation began in space group C2 with 8 atoms in the primitive cell, and didn't keep that symmetry.", "This is the lowest state found from 18 collinear starts. The list's distances and energies, per Co, are from rougher runs with fewer k-points, on the structure relaxed from parallel spins. The list leaves out further states, from +22 up.", "The electrons with a U may settle in several states, and this is the lowest that a search found in this cell. The orbitals with a U have less symmetry than the starting structure, and the atoms were free to follow.", "It is a half-metal, with its gap in the minority spin.", "The crystal comes out as a metal with its U, which suits insulators: a U favours moments, and an order of charges or orbitals that would open a gap can be missed.", "Spin–orbit coupling takes the ground state's density of states at the Fermi level from 0.60 to 0.34 per eV per atom. So large a change may come from a sharp peak, and is then unreliable."]}}